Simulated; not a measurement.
{"what": "The passage of one N atom through graphene with a 21.8° tilt boundary of pentagons and heptagons.", "series": ["Non-metal atoms through graphene with a 21.8° tilt boundary of pentagons and heptagons (the atom changes)", "N atoms through openings in graphene (the opening changes)"], "method": "Plane-wave PAW DFT in VASP 6.6.1, with Gaussian smearing of 0.05 eV, and a correction of the energy for the cell's dipole. Structures, and every value that names no other method, are from r²SCAN+rVV10 on a shifted 2×2 k-mesh, at its own lattice constant. Structures, paths and vibrations are on quicker settings (450 eV, coarser grids and softer datasets), and the values under energies are single points at 500 eV. At each minimum and top the next lower total moment was tried too. So was the next higher, if the free guest and the empty sheet have that much, if moments were opposed, or if the gap for turning a spin was under 1.2 eV. Where a low-lying state had two or more unpaired electrons on separate atoms, one start with those opposed was tried as well. The values of HSE06+D3(BJ), rev-vdW-DF2, RPBE+D3(0) are single points at those structures, from r²SCAN+rVV10's lowest spin state and any of another total within 0.4 eV, and not their own minima or saddles. D3 is added by the library dftd3, with no three-body term. Each value under energies includes the change that r²SCAN+rVV10 gave on a shifted 4×4 k-mesh. The periodic cell is neutral, with one guest, and the sheet free-standing, with no substrate or field. Spin is collinear, with no spin–orbit coupling. Energies are static, with no zero-point or thermal terms, except where they say so.", "search": "The learned potential PET-MAD-S 1.6 proposed the structures: it dropped the atom on up to ten spots of each face (or of one, where they're alike) and put it at 16 random places in the sheet, all within 2.3 Å of the defect's middle, and relaxed 11 ways through, of which 1 had its minima relaxed in DFT. The minima and tops given here were then relaxed in r²SCAN+rVV10, with every atom free and the cell fixed, by our own optimiser. A hop's images were roughly relaxed across it, each with a spring to its proposed place, and its saddle was then converged with no spring. A saddle's order was tested only in the guest's own vibrations. The atom was also dropped into the widest channel in r²SCAN+rVV10 itself, and straight over the potential's best landing if that lay within the sheet and no other drop had reached it. The path is the lowest over all those hops, which may be joined through copies by symmetry. Hops that looked far lower than the highest weren't climbed. No path was tried on which the atom stays behind in place of one of the sheet's, or carries one away, so a lower route may exist.", "lab_check": "This kind missed its only measured barrier: r²SCAN+rVV10 gives 4.2 eV for H through flat graphene, four times the 1.0 eV that one lab infers for it (Sun et al., arXiv:1912.09220), perhaps of another process. H's binding to graphene is within 3% of a value inferred from its lifetime on graphite, and Si's bond in graphene's vacancy within 4% of its imaged length. Six of seven observed sites or moments are right. The exception is H on h-BN, which is seen on B in a thin film, and here rests unbonded. Nothing is checked for the chalcogenides, or for a barrier at a defect.", "known_errors": "The search can miss a lower path or minimum. Two random cases that were searched again, harder and from another seed, gave the same within 1 meV, which is too few to say how often. The cell's size is still untested for atoms. The other functionals are at the main one's lattice constant, so part of their spread is strain. In graphene and h-BN, RPBE gains about 0.8 eV for each Å by which the sheet's bonds lengthen in all, which can be most of a low barrier, and rev-vdW-DF2 a third of that. ", "definitions": "A minimum counts if the guest has pulled none of the sheet's atoms from its place and lies within 3.1 Å of the defect's axis, or else only where no other was found. A landing is the lowest such one that an atom dropped from that side relaxed into, which can lie within the sheet, or any lower one on the paths at over 0.5 Å from the middle on that side, if the way from there has the same top. A barrier is the path's top over that landing, so it leaves out the energy to get away again afterwards. The binding energy is the free atom's and the empty sheet's, less that of the deepest minimum that counts, which needn't lie on the path. A height is over the sheet's middle plane, as that lies about the atom. ", "empty_sheet": {"cell": "C96", "lattice_constant_A": 2.456, "faces_are_alike": true, "widest_straight_channel_radius_to_the_nuclei_A": 1.54, "cell_moment_muB": 0, "about": "The cell holds two opposed boundaries, 9.7 Å apart. Its sides were relaxed beforehand in another program (our DFT code), and scaled to this lattice constant."}, "free_atom_moment_muB": {"r²SCAN+rVV10": 3.0, "HSE06+D3(BJ)": 3.0, "rev-vdW-DF2": 3.0, "RPBE+D3(0)": 3.0}, "outcome": "In r²SCAN+rVV10 the top lies 1.1 eV under the free atom, so the barrier and any rate are only those of moving between two bound sites, and not of getting free. In r²SCAN+rVV10 the opening holds the atom 1.7 eV more tightly than the perfect sheet's face does, so getting away costs more than passing.", "energies": {"barrier_from_above_eV": {"r²SCAN+rVV10": 1.06, "HSE06+D3(BJ)": 0.97, "rev-vdW-DF2": 1.07, "RPBE+D3(0)": 1.2}, "binding_energy_eV": {"r²SCAN+rVV10": 2.13, "HSE06+D3(BJ)": 2.04, "rev-vdW-DF2": 2.6, "RPBE+D3(0)": 2.5}, "top_over_the_free_atom_eV": {"r²SCAN+rVV10": -1.06, "HSE06+D3(BJ)": -1.06, "rev-vdW-DF2": -1.53, "RPBE+D3(0)": -1.3}, "deepest_minimum_over_half_a_molecule_of_N₂_eV": {"r²SCAN+rVV10": 2.65, "HSE06+D3(BJ)": 2.83, "rev-vdW-DF2": 2.51, "RPBE+D3(0)": 2.53}, "top_over_half_a_molecule_of_N₂_eV": {"r²SCAN+rVV10": 3.71, "HSE06+D3(BJ)": 3.81, "rev-vdW-DF2": 3.58, "RPBE+D3(0)": 3.73}, "deepest_minimum_over_an_adatom_on_the_perfect_sheet_eV": {"r²SCAN+rVV10": -1.67, "HSE06+D3(BJ)": -1.63, "rev-vdW-DF2": -1.82, "RPBE+D3(0)": -1.85}, "top_over_an_adatom_on_the_perfect_sheet_eV": {"r²SCAN+rVV10": -0.61, "HSE06+D3(BJ)": -0.66, "rev-vdW-DF2": -0.75, "RPBE+D3(0)": -0.65}}, "the_guest's_vibrations_per_cm": {"about": "Harmonic, and negative where imaginary. The sheet is held still, so the top's lowest, which is taken as the one along the path, can be real. Those under about 100, or 200 for H, are within the noise.", "at_the_landing_from_above": [375, 729, 1027], "at_the_top": [123, 805, 1475]}, "what_zero_point_energy_would_add_to_the_barrier_eV": 0.01, "rates": {"about": "Passages a second of an atom at the upper landing, by harmonic transition-state theory with no tunnelling: the prefactor times exp(−barrier/kT). The prefactor has only the guest's own vibrations and zero-point energy, with the sheet held still and soft or imaginary modes taken as at least 50 cm⁻¹, so it's rough, by a factor of ten or more. It leaves out getting away on the far side, and the atom's leaving, pairing or etching the sheet by easier ways.", "at_25_C": {"log10_of_the_prefactor_per_s": 12.6, "log10_of_the_rate_per_s": {"r²SCAN+rVV10": -5.4, "HSE06+D3(BJ)": -3.8, "rev-vdW-DF2": -5.5, "RPBE+D3(0)": -7.7}, "spread_in_decades": 3.9}, "at_400_C": {"log10_of_the_prefactor_per_s": 12.8, "log10_of_the_rate_per_s": {"r²SCAN+rVV10": 4.8, "HSE06+D3(BJ)": 5.5, "rev-vdW-DF2": 4.8, "RPBE+D3(0)": 3.8}, "spread_in_decades": 1.7}}, "landing_from_above": {"height_A": 1.04, "nearest_neighbours_A": {"C": [1.35, 1.37]}, "moment_in_the_guest's_paw_sphere_muB": 0.41, "guest_bader_charge_e": -1.14, "largest_move_of_a_sheet_atom_A": 1.06, "sheet_bonds_opened": ["C–C from 1.49 to 2.23 Å"], "cell_moment_muB": {"r²SCAN+rVV10": 1.0, "HSE06+D3(BJ)": 1.0, "rev-vdW-DF2": 0.99, "RPBE+D3(0)": 1.0}}, "top_of_the_path": {"height_A": 0.12, "nearest_neighbours_A": {"C": [1.27, 1.28]}, "moment_in_the_guest's_paw_sphere_muB": 0.13, "guest_bader_charge_e": -1.48, "largest_move_of_a_sheet_atom_A": 1.08, "sheet_bonds_opened": ["C–C from 1.49 to 2.36 Å"], "cell_moment_muB": {"r²SCAN+rVV10": 1.0, "HSE06+D3(BJ)": 1.0, "rev-vdW-DF2": 0.66, "RPBE+D3(0)": 0.86}, "energy_of_deforming_the_sheet_alone_eV": 4.54}, "path": {"about": "From above to below, in r²SCAN+rVV10 on the quicker settings and the coarser mesh. Energies count from the landing from above, and the images' include the smearing's entropy. Images are only roughly relaxed, on springs, and can lie a few per cent over a saddle. Of two humps in a hop that mirror each other only one was climbed.", "steps": [{"minimum_eV": 0.0, "height_A": 1.04, "nearest_neighbours_A": {"C": [1.35, 1.37]}}, {"hop": "climbed", "top_eV": 1.06, "images_height_A": [1.04, 0.88, 0.51, 0.12, -0.56, -0.96], "images_eV": [0.0, 0.36, 0.83, 1.06, 0.42, 0.0], "images_cell_moment_muB": [1.0, 1.0, 1.0, 1.0, 1.0, 1.0]}, {"minimum_eV": 0.0, "height_A": -0.96, "nearest_neighbours_A": {"C": [1.35, 1.37]}}], "crosses_this_far_from_the_axis_A": 0.9}, "structures": {"about": "Cartesian positions in Å, from r²SCAN+rVV10, of the guest and then of 30 of the sheet's atoms about its way.", "cell": [[13.058, 0.0, 0.0], [0.0, 19.357, 0.0], [0.0, 0.0, 14.0]], "empty": ["C -3.27 2.38 0.03", "C -2.79 1.11 0.04", "C -1.43 0.72 0.04", "C 0.95 1.39 0.03", "C -0.44 1.71 0.03", "C 5.10 -0.72 0.04", "C 1.84 2.52 0.02", "C 1.38 3.87 0.01", "C -2.31 3.41 0.01", "C -0.92 3.08 0.02", "C 0.00 4.16 0.01", "C 3.74 -1.11 0.04", "C 3.26 2.38 0.03", "C 3.26 -2.38 0.03", "C 4.22 -3.41 0.02", "C -2.31 -3.41 0.02", "C 2.89 0.00 0.04", "C 1.50 0.00 0.03", "C 3.74 1.11 0.04", "C 5.10 0.72 0.04", "C 1.84 -2.52 0.02", "C -0.44 -1.71 0.03", "C 0.95 -1.39 0.03", "C -0.92 -3.08 0.02", "C 0.00 -4.16 0.01", "C 1.38 -3.87 0.01", "C -1.43 -0.72 0.04", "C -3.64 0.00 0.04", "C -2.79 -1.11 0.04", "C -3.27 -2.38 0.03"], "landing_from_above": ["N 0.88 -0.53 1.70", "C -3.24 2.37 0.29", "C -2.74 1.10 0.47", "C -1.38 0.70 0.61", "C 1.01 1.61 0.67", "C -0.41 1.77 0.57", "C 5.07 -0.72 0.43", "C 1.90 2.66 0.34", "C 1.41 3.96 0.10", "C -2.29 3.43 0.20", "C -0.90 3.12 0.31", "C 0.02 4.20 0.12", "C 3.72 -1.09 0.68", "C 3.30 2.44 0.25", "C 3.24 -2.39 0.64", "C 4.19 -3.41 0.34", "C -2.37 -3.46 0.15", "C 2.93 0.09 0.67", "C 1.62 0.36 1.02", "C 3.77 1.15 0.36", "C 5.11 0.72 0.28", "C 1.82 -2.66 0.67", "C -0.54 -1.89 0.63", "C 0.81 -1.72 1.02", "C -0.99 -3.20 0.31", "C -0.03 -4.24 0.20", "C 1.36 -3.95 0.31", "C -1.43 -0.78 0.61", "C -3.62 -0.01 0.40", "C -2.78 -1.13 0.44", "C -3.29 -2.40 0.25"], "top_of_the_path": ["N 0.81 -0.44 -0.54", "C -3.22 2.37 -0.33", "C -2.73 1.09 -0.46", "C -1.37 0.68 -0.55", "C 1.05 1.70 -0.85", "C -0.39 1.78 -0.62", "C 5.08 -0.70 -0.55", "C 1.94 2.76 -0.76", "C 1.44 4.03 -0.44", "C -2.28 3.43 -0.28", "C -0.88 3.13 -0.43", "C 0.04 4.23 -0.32", "C 3.72 -1.07 -0.71", "C 3.35 2.51 -0.78", "C 3.22 -2.37 -0.47", "C 4.17 -3.40 -0.19", "C -2.42 -3.51 -0.09", "C 3.01 0.14 -1.02", "C 1.67 0.42 -0.90", "C 3.86 1.21 -0.94", "C 5.16 0.75 -0.64", "C 1.81 -2.69 -0.43", "C -0.61 -1.96 -0.39", "C 0.79 -1.72 -0.48", "C -1.04 -3.26 -0.20", "C -0.06 -4.28 -0.08", "C 1.35 -3.99 -0.17", "C -1.46 -0.82 -0.47", "C -3.63 -0.01 -0.39", "C -2.81 -1.15 -0.37", "C -3.32 -2.42 -0.19"]}, "run_times": ["r²SCAN+rVV10 relaxations of the perfect sheet's unit in VASP, at eight lattice constants (2 atoms): 292 s on 8 vCPUs (AMD EPYC).", "r²SCAN+rVV10 relaxation in VASP, with any trials of other spin states, 5 runs (96 to 97 atoms): 1,489 to 11,125 s each on 16 vCPUs (AMD EPYC).", "a search for resting places and paths, by the learned potential PET-MAD-S 1.6 (97 atoms): 511 s on 8 vCPUs (AMD EPYC).", "r²SCAN+rVV10 relaxation of one image across its path, in VASP, 8 runs (97 atoms): 3,366 to 9,329 s each on 16 vCPUs (AMD EPYC, Intel Xeon).", "r²SCAN+rVV10 search for a saddle in VASP, with the guest's vibrations and any trials of other spin states there, 2 runs (97 atoms): 5,369 to 22,127 s each on 16 vCPUs (AMD EPYC).", "single points in VASP, with any trials of other spin states, by r²SCAN+rVV10, rev-vdW-DF2, RPBE+D3(0), 3 runs (96 to 97 atoms): 6,090 to 19,833 s each on 16 vCPUs (AMD EPYC).", "single points in VASP, with any trials of other spin states, by r²SCAN+rVV10, HSE06+D3(BJ), 3 runs (96 to 97 atoms): 2,837 to 11,497 s each on 32 vCPUs (AMD EPYC).", "single points in VASP, with any trials of other spin states, by r²SCAN+rVV10 (96 atoms): 2,617 s on 16 vCPUs (Intel Xeon).", "the guest's vibrations by finite differences, in r²SCAN+rVV10, in VASP (97 atoms): 2,301 s on 16 vCPUs (Intel Xeon).", "single points in VASP, with any trials of other spin states, by r²SCAN+rVV10, rev-vdW-DF2, RPBE+D3(0), 2 runs (1 to 2 atoms): 228 to 599 s each on 8 vCPUs (AMD EPYC, Intel Xeon).", "single points in VASP, with any trials of other spin states, by r²SCAN+rVV10, HSE06+D3(BJ), 2 runs (1 to 2 atoms): 151 to 370 s each on 8 vCPUs (AMD EPYC, Intel Xeon).", "single points in VASP, with any trials of other spin states, by r²SCAN+rVV10 (1 atoms): 145 s on 8 vCPUs (AMD EPYC).", "r²SCAN+rVV10 relaxation in VASP, with any trials of other spin states (2 atoms): 235 s on 8 vCPUs (AMD EPYC)."]}